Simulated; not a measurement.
{"formula": "UPb", "space_group": "I4_1/amd", "property": "phonon-limited electrical resistivity", "method": {"name": "An attempt at harmonic phonons and their coupling to the electrons by linear response in r²SCAN, without spin–orbit coupling", "program": "dft", "known_error": "In our tests, several metals that have been made had an imaginary phonon in PBEsol, and of the 48 that didn't, three had one in r²SCAN. None of those had U or a heavier element."}, "notes": ["The run wasn't on the structure given, but on the one to which it relaxes again in r²SCAN without moments.", "The remaining notes are on the crystal's structure and ground state.", "A real form can lie above another if it is made at high pressure or temperature. DFT can also misrank two forms, as r²SCAN puts rutile above anatase, and hcp Co above bcc.", "A partly filled 5f shell has several states in r²SCAN, and a calculation can end in one that is up to 0.1 eV per atom above the lowest, with another gap and another ranking of the magnetic orders. In our tests, r²SCAN's volumes for metals with moments on uranium ran from 4% too small to 7% too large.", "DFT can miss strong correlation in the 5f bands of uranium, so the real states at the Fermi level may be quite different.", "r²SCAN can give a metal moments that are too large, or that the real one lacks, and can choose the wrong order."], "caution": "The crystal's structure or ground state is in some doubt; see the notes after the results.", "values": {"resistivity_300K_microohm_cm": null}, "structure": {"origin_choice": 2, "cell": {"a": 4.617, "c": 11.023}, "sites": [["U", "4a", 0, 0.75, 0.125], ["Pb", "4b", 0, 0.25, 0.375]], "relaxed_in": "r²SCAN", "starting_structure": "a measured one from the Crystallography Open Database"}, "ground_state": {"method": "r²SCAN", "program": "dft", "energy_above_hull_meV_per_atom": 87, "magnetic_order": "antiferromagnetic"}, "notes_on_the_results": {"notes": ["No value is given. The ground state has moments, which a run in PBEsol didn't keep, and this calculation is of the crystal without them. r²SCAN treats the f electrons of U as ordinary band electrons, which is wrong where they are nearly localised.", "In r²SCAN it has an imaginary harmonic phonon, of 6.6i meV at q = (0, 0, 1) in the reciprocal axes of the cell that is given. The crystal may distort, or be held by its atoms' own motion, or the functional may be wrong. Over the two modes of that frequency, U has 71% of the atoms' mean square displacement and Pb 29%. That displacement is 100% in the plane of a and b. Of the mean square motion between U and its nearest neighbours (Pb and U), 27% is along the bonds and the rest across them.", "The remaining notes are on the crystal's structure and ground state.", "Its volume ends 7% larger than in the measured structure from which it began, which is beyond the usual error.", "The crystal lies 87 meV per atom above another structure of this formula, one built by analogy in space group P4/mmm.", "The ground state's moments on uranium are the spins alone, without the orbital moments that spin–orbit coupling brings. The real moments on uranium, and their order, may be quite different, and in many such metals they vanish.", "Relaxing the crystal in its magnetic order failed or led to another order, so its structure is not its own minimum."]}, "run_times": {"this_property": ["r²SCAN single point (4 atoms, 75 k-points): 3 s on 4 vCPUs (AMD EPYC).", "r²SCAN relaxation, 2 runs (4 atoms, 400 k-points): 16 s (3 steps) and 28 s (6 steps) on 4 vCPUs (AMD EPYC).", "r²SCAN relaxation (4 atoms, 2,025 k-points, 4 steps): 35 s on 16 vCPUs (Intel Xeon).", "r²SCAN DFPT electron–phonon coupling with its ground state, Boltzmann resistivity and Eliashberg equations, stopped early after an imaginary phonon (4 atoms, 432 k-points, 16-point q-mesh): 10 min on 16 vCPUs (Intel Xeon).", "Together these used 2.9 vCPU-hours."]}}